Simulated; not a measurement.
{"formula": "Na2Cu2ZrS4", "space_group": "C2/m", "property": "point defect", "of": {"defect": "Nb on Zr's site"}, "method": {"name": "HSE06 supercell at one k-point, with the atoms held where r²SCAN left them after a search in PBEsol, and corrected for its size", "program": "VASP 6.6.1, with our DFT code for the band gap and the permittivities, and pydefect 0.10.1 for the correction"}, "notes": ["Only the nearest neighbours are listed, so longer bonds may be left out.", "The remaining notes are on the crystal's structure and ground state.", "r²SCAN puts Cu's and Ag's filled d levels too high, so such a compound's gap is typically 0.6 to 1.1 eV too narrow, and can close."], "caution": "Some of these results are doubtful; see the notes after them.", "structure": {"cell": {"a": 13.676, "b": 3.728, "c": 7.068, "beta": 112.45}, "sites": [["Na", "4i", 0.138, 0, 0.5591], ["Cu", "4i", 0.32, 0, 0.0116], ["Zr", "2a", 0, 0, 0], ["S", "4i", 0.2045, 0, 0.2008], ["S", "4i", 0.4891, 0, 0.2469]], "relaxed_in": "r²SCAN", "starting_structure": "a calculated one from the Materials Project"}, "values": {"host_band_gap_eV": 0.73, "stable_charges": [0], "transition_levels": []}, "ground_state": {"method": "r²SCAN", "program": "our DFT code", "energy_above_hull_meV_per_atom": 1, "magnetic_order": "none"}, "notes_on_the_results": {"notes": ["Charges from +1 to −1 were calculated, in a supercell of 54 atoms whose images lie 9.5 Å apart. There, at one mean-value k-point, away from Γ, VASP relaxed ten defect structures with PBEsol, and then, with r²SCAN, the best at each charge that the defect held. A relaxation stops, often at its first step in the second functional, once it is predicted to gain under 4 meV more in the first or 8 meV in the second, and that gain is counted. One that runs out of steps may have up to 50 meV left. The size correction (after Kumagai and Oba) uses a static permittivity of 12 to 33 by axis, from our DFT code's perturbation theory with r²SCAN. That functional gives this crystal a direct gap of only 0.11 eV, so the permittivity is a rough one, from a coarse k-mesh that avoids the points of high symmetry.", "VASP then ran HSE06 on three of the defect's structures and on the perfect cell, with the atoms held. Those are the states that were stable in r²SCAN or might become so, with any other spin that lay lowest in PBEsol but that neither of the two could hold, and the hybrid hasn't tested any other charge. The valence-band top is the perfect cell's highest level, moved by r²SCAN's step from its k-point to the true top, and the gap of 0.7 eV is HSE06's by our DFT code.", "The defect is neutral at every Fermi level, with no level found in the gap. No positive state was found to be stable in the gap (though the crossing (+1/0) lies only 0.08 eV inside the valence band). No negative state was found to be stable in the gap (though the crossing (0/−1) lies only 0.25 eV inside the conduction band).", "Counting from the valence-band top, the study from r²SCAN's energies, in the same gap, has (+1/0) at 0.23 eV.", "At a charge of 0, with one unpaired electron and 82% of the atoms' spin on one Nb, it has 6 S at 2.55 to 2.59 Å and 4 Cu at 3.07 to 3.12 Å, where Zr had 6 S at 2.60 Å and 4 Cu at 3.11 Å.", "Where Nb has a partly filled d or f shell, its levels are less sure, since its structures and spins come from semilocal functionals, and a hybrid too can misplace such a shell. Not every starting structure settled in the search for a distortion that traps an electron at a charge of +1, so a lower state at a charge of 0 may have been missed."], "on_the_method": {"known_error": "Twenty donors' levels were 0.13 eV from measured ones on average, but the eight deeper than 0.1 eV were 0.3 off and the worst 1.2."}}, "run_times": {"this_property": ["Our DFT code, r²SCAN single point (9 atoms, 60 k-points): 8 s on 4 vCPUs (Intel Xeon).", "Our DFT code, HSE06 single point with band energies, 2 runs (9 atoms, 108 k-points): 36 s (bands at 1 k-point) and 93 s (bands at 5 k-points) on 16 vCPUs.", "Our DFT code, HSE06 single point (9 atoms, 108 k-points): 43 s on 16 vCPUs (Intel Xeon).", "Our DFT code, r²SCAN single point with band energies (9 atoms, 108 k-points, bands at 4 k-points): 11 s on 4 vCPUs (Intel Xeon).", "Our DFT code, r²SCAN DFPT permittivity and Born charges with their ground state (9 atoms, 60 k-points): 48 s on 16 vCPUs (AMD EPYC).", "Our DFT code, r²SCAN DFPT Γ-point phonons with their ground state (9 atoms, 60 k-points): 7.0 min on 16 vCPUs (Intel Xeon).", "pydefect, finite-size charge corrections, 12 runs: 2 to 4 s each on 4 vCPUs, summing to 34 s.", "Its runs, timed or not, include those on the perfect crystal, and the semilocal search for the defect's structures."]}}